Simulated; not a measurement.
{"formula": "Cs2Cu2NbTe4", "space_group": "C222", "property": "electric field gradients and quadrupole couplings", "method": {"name": "r²SCAN+rVV10", "program": "dft", "known_error": "In our tests on 74 crystals, none a known magnet or with a U, 83 quadrupole couplings lay typically 10% from the measured ones, but small ones can be far off, and in four salts with nearly degenerate d orbitals Fe's Mössbauer splittings were mostly 1.6 to 3 times too large."}, "notes": ["The gradients are for atoms at rest. Vzz is the tensor's principal value of largest size. A coupling is the size of eQVzz/h, for the isotope's tabulated quadrupole moment Q (Stone, IAEA, INDC(NDS)-0833, 2021). A site's number counts its element's sites in the structure's order.", "Spin–orbit coupling is left out, which can move the gradients at and beside Te. In our tests it moved some heavy elements' by next to nothing, and Bi's in Bi₂Se₃ by over half.", "The gradients are those of the magnetic state, whose order, uneven filling of the orbitals or slight distortion can give a site a gradient or an asymmetry that the structure's symmetry forbids. Where it makes a site's atoms differ, the largest is given. An NQR line leaves out the hyperfine field of that order, which would split it.", "The remaining notes are on the crystal's structure and ground state.", "r²SCAN+rVV10 can give a metal moments that are too large, or that the real one lacks, and can choose the wrong order."], "caution": "Some of these results are doubtful; see the notes after them.", "structure": {"cell": {"a": 6.141, "b": 15.356, "c": 6.133}, "sites": [["Cs", "4k", 0.25, 0.25, 0.247], ["Cu", "2a", 0, 0, 0], ["Cu", "2c", 0.5, 0, 0.5], ["Nb", "2b", 0, 0.5, 0], ["Te", "8l", 0.2435, 0.0964, 0.7431]], "relaxed_in": "r²SCAN+rVV10", "starting_structure": "a calculated one, made by putting other elements into a structure from the Materials Project or the Crystallography Open Database and relaxing it with the learned potential PET-OMat"}, "values": {"sites": {"Cs": {"Vzz_1e21_V_per_m2": -5.23, "asymmetry": 0.08, "isotope": "133Cs", "quadrupole_coupling_size_MHz": 0.434, "highest_NQR_line_MHz": 0.093}, "Cu1": {"Vzz_1e21_V_per_m2": 1.77, "asymmetry": 0.02, "Vzz_axis": "along b", "isotope": "63Cu", "quadrupole_coupling_size_MHz": 9.44, "highest_NQR_line_MHz": 4.72}, "Cu2": {"Vzz_1e21_V_per_m2": 1.9, "asymmetry": 0.02, "Vzz_axis": "along b", "isotope": "63Cu", "quadrupole_coupling_size_MHz": 10.1, "highest_NQR_line_MHz": 5.06}, "Nb": {"Vzz_1e21_V_per_m2": -6.19, "asymmetry": 0.26, "isotope": "93Nb", "quadrupole_coupling_size_MHz": 47.9, "highest_NQR_line_MHz": 7.94}, "Te": {"Vzz_1e21_V_per_m2": 17.5, "asymmetry": 0.8}}}, "ground_state": {"method": "r²SCAN+rVV10", "program": "dft", "energy_above_hull_meV_per_atom": 63, "magnetic_order": "antiferromagnetic"}, "notes_on_the_results": {"notes": ["By Löwdin's projections, Cu1's d orbitals hold 9.78 electrons, and dxy + dx²−y² − (dxz + dyz)/2 − dz² is 0.00, with z along the axis of Vzz; Cu2's d orbitals hold 9.79 electrons, and dxy + dx²−y² − (dxz + dyz)/2 − dz² is 0.00, with z along the axis of Vzz. These counts move charge from anions to cations, so they compare only between sites with like neighbours, and to about 0.03 electron. A positive imbalance makes Vzz more positive, but uneven p orbitals, which aren't counted, often outweigh it.", "At Cs, Nb and Te, a coarser mesh of k-points may change the gradient by up to a quarter, or by 0.04 × 10²¹ V/m² where it is small.", "Where the asymmetry is near 1, Vzz's sign and axis say little."]}, "run_times": {"this_property": ["r²SCAN+rVV10 single point with electric field gradients, 2 runs (18 atoms, spin-polarised): 2.0 min (160 k-points) and 4.2 min (384 k-points) on 16 vCPUs (Intel Xeon).", "r²SCAN+rVV10 single point (18 atoms, 192 k-points, spin-polarised): 2.0 min on 16 vCPUs (AMD EPYC).", "Together these used 2.2 vCPU-hours."]}}